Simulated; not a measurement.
{"formula": "Rh2SnGe", "space_group": "Pmmn", "property": "plasma frequency and Fermi velocity", "method": {"name": "r²SCAN", "program": "The DFT code and BoltzTraP2 26.3.1", "known_error": "In our tests on 28 metals, its plasma frequencies missed the measured ones by 13% in the median and were mostly too high, most of all in the magnets Fe and FeSn, at 1.7 and 2.6 times the measured."}, "notes": ["BoltzTraP2 interpolated the bands from 1704 irreducible k-points. The sums over the Fermi surface are at 300 K, without spin–orbit coupling. The plasma frequency is Drude's, unscreened. All electrons are taken to have one mean free path λ, which isn't calculated. Correlations that make electrons heavier are left out."], "values": {"plasma_frequency_eV": 5.43, "rms_fermi_velocity_1e5_m_per_s": 8.24, "resistivity_times_mean_free_path_1e-16_ohm_m2": 14.1, "lowest_plasma_frequency_eV": 4.29, "highest_plasma_frequency_eV": 6.15, "resistivity_times_mean_free_path_along_best_axis_1e-16_ohm_m2": 11.2, "resistivity_times_mean_free_path_along_worst_axis_1e-16_ohm_m2": 21.4}, "structure": {"origin_choice": 2, "cell": {"a": 3.756, "b": 5.708, "c": 6.406}, "sites": [["Rh", "4e", 0.25, 0.5007, 0.2063], ["Sn", "2a", 0.25, 0.25, 0.5724], ["Ge", "2b", 0.25, 0.75, 0.8929]], "relaxed_in": "r²SCAN", "starting_structure": "a calculated one from the Open Quantum Materials Database"}, "ground_state": {"method": "r²SCAN", "program": "dft", "energy_above_hull_meV_per_atom": 10, "magnetic_order": "none"}, "notes_on_the_results": {"notes": ["The plasma frequency is 6.15 eV along a, 5.67 along c and 4.29 along b, with a root mean square of 5.43. On their own k-mesh, these sums have 0.29 states per eV and atom at the Fermi level.", "The resistivity times λ is 11.2 × 10⁻¹⁶ Ω m² along a, 13.0 along c and 21.4 along b, with a harmonic mean of 14.1.", "The remaining notes are on the crystal's structure and ground state.", "The crystal's relaxation began in space group P2_1/m with 8 atoms in the primitive cell, and ended within 0.03 Å of the higher symmetry of space group Pmmn.", "The crystal lies 10 meV per atom above another structure of this formula, one from Alexandria in space group P2_1/c."]}, "run_times": {"this_property": ["r²SCAN single point with band energies (8 atoms, 320 k-points, bands at 105 k-points): 18 s on 4 vCPUs (AMD EPYC).", "r²SCAN single point with band energies, 7 runs (8 atoms, 320 k-points): from 8 s (bands at 264 k-points) to 18 s (bands at 852 k-points) on 16 vCPUs (AMD EPYC), summing to 98 s.", "BoltzTraP2, band interpolation and Boltzmann transport, 4 runs (8 atoms, 5 bands): from 8 s (105 irreducible k-points) to 21 s (1,704 irreducible k-points) on 4 vCPUs (AMD EPYC), summing to 45 s.", "Together these used 30 vCPU-minutes."]}}